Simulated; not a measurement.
{"formula": "Nb2FeB2", "space_group": "Immm", "property": "relaxed structure and formation energy", "method": {"name": "r²SCAN", "program": "dft", "known_error": "On magnetic metals in our tests, it missed measured formation enthalpies by 0.08 eV per atom and volumes by 2% on average. Its competing phases and elements may have used any of our builds. Put on one zero, their energies agreed within 0.13 meV per atom in nine of ten, but about one magnetic run in fifty ended in another state."}, "notes": ["A learned potential took the relaxation's first steps, and DFT finished it. No distortion of lower symmetry was looked for, except any that an order of spins or orbitals brings, so the crystal may be unstable against one.", "The hull is built from a list of measured and predicted phases of these elements, in the same method. Most of those were relaxed by a learned potential and then loosely by DFT, which in a few left the potential's cell as it was.", "In our tests the cohesive energies of 22 transition metals missed by 0.4 eV per atom on average, and a compound carries its elements' errors in proportion.", "The states at the Fermi level are averaged over about 0.1 eV.", "The formation energy is relative to bcc Nb, ferromagnetic bcc Fe and α-rhombohedral B.", "r²SCAN puts the magnetic metals Cr, Fe and Co too low in energy beside many of their compounds, so one that has been made can seem unstable, most of all where that element is among its competing phases. In our tests, the formation energies of CoSb, Co₂P, Zr₂Co, HfCo₂, FeGe, FeSi and Cr₃Si lay about 0.1 to 0.2 eV per atom above measured ones, but those of Pt's alloys with Cr or Fe (CrPt₃, FePt, FePt₃ and Fe₃Pt) lay about as far below.", "r²SCAN can give a metal moments that are too large, or that the real one lacks, and can choose the wrong order."], "structure": {"cell": {"a": 3.255, "b": 4.777, "c": 7.29}, "sites": [["Nb", "4i", 0, 0, 0.2899], ["Fe", "2b", 0, 0.5, 0.5], ["B", "4g", 0, 0.3097, 0]], "relaxed_in": "r²SCAN", "before_relaxation": {"source": "a calculated one from the Alexandria database", "space_group": "Immm", "cell": {"a": 3.245, "b": 4.756, "c": 7.355}, "sites": [["Nb", "4i", 0, 0, 0.2906], ["Fe", "2b", 0, 0.5, 0.5], ["B", "4g", 0, 0.3056, 0]]}}, "values": {"formation_energy_eV_per_atom": -0.608, "energy_above_hull_meV_per_atom": 73, "cohesive_energy_eV_per_atom": 6.59, "band_gap_eV": 0.0, "states_at_fermi_level_per_eV_per_atom": 0.34, "unenhanced_sommerfeld_coefficient_mJ_per_K2_per_mol_of_atoms": 0.8, "density_g_per_cm3": 7.71, "volume_Å3_per_atom": 11.33, "magnetic_order": "ferromagnetic", "kind_of_order_is_decided_in_this_method": true, "net_moment_μB_per_formula_unit": 2.08, "dimensions_of_bonding": 3, "is_polar": false, "nearest_neighbours_Å": {"B–B": 1.82, "Fe–B": 2.2, "Nb–B": 2.41}, "neighbours": {"Nb": "6 B (4 at 2.41 and 2 at 2.58 Å), 4 Fe (2 at 2.67 and 2 at 2.84 Å) and 7 Nb (4 at 2.95, 1 at 3.06 and 2 at 3.25 Å)", "Fe": "4 B at 2.20 Å and 8 Nb (4 at 2.67 and 4 at 2.84 Å)", "B": "1 B at 1.82 Å, 2 Fe at 2.20 Å and 6 Nb (4 at 2.41 and 2 at 2.58 Å)"}, "shortest_distances_of_other_pairs_Å": {"Fe–Fe": 3.25}, "lowest_mixture_of_other_formulas": [{"formula": "NbB", "space_group": "Cmcm", "share_of_atoms": 0.8, "formation_energy_eV_per_atom": -0.851, "structure_is_from": "the Materials Project"}, {"formula": "Fe", "share_of_atoms": 0.2}], "energy_above_that_mixture_meV_per_atom": 73}, "notes_on_the_results": {"notes": ["Another structure of this formula, one from the Materials Project in space group P4/mbm, lies 54 meV per atom below the crystal. That structure has a formation energy of −0.662 eV per atom and 11.4 Å³ per atom, and is listed with 10 atoms in its primitive cell. On its own mesh of k-points, that structure's gap is zero in r²SCAN. The Materials Project or the COD lists a sample in that space group."]}, "run_times": {"relaxation_and_ground_state": ["The learned potential PET-OMat, first guess at the structure, which DFT may not use (5 atoms): 8 s on 4 vCPUs (AMD EPYC).", "r²SCAN single point, 9 runs: from 6 s (5 atoms, 576 k-points, light settings) to 25 s (5 atoms, 1,536 k-points, spin-polarised) on 4 vCPUs, summing to 2.2 min.", "r²SCAN single point, 10 runs (spin-polarised): from 6 s (10 atoms, 770 k-points) to 24 s (20 atoms, 432 k-points) on 16 vCPUs, summing to 2.0 min.", "r²SCAN relaxation, 5 runs (spin-polarised): from 10 s (5 atoms, 675 k-points, 6 steps) to 19 s (20 atoms, 192 k-points, 5 steps) on 16 vCPUs (AMD EPYC), summing to 65 s.", "r²SCAN single point with band energies (5 atoms, 1,536 k-points, bands at 555 k-points, spin-polarised): 17 s on 16 vCPUs (Intel Xeon).", "Together these used 63 vCPU-minutes."]}}